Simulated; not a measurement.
{"formula": "Cu2ZnSiTe2S2", "space_group": "C2", "property": "lattice thermal conductivity", "of": {"temperature_K": 300}, "method": {"name": "the phonons' Boltzmann equation with three-phonon, four-phonon and isotope scattering, and wave-like tunnelling between branches, on forces from r²SCAN", "program": "The DFT code, phono3py 4.13 and FourPhonon 1.3, with our own scripts for the force constants", "known_error": "In our test of r²SCAN near 300 K on 44 crystals that are bonded in three dimensions, it lay typically 13% above single crystals' measured values and 50% above polycrystals', and one in ten was off by a factor of 2."}, "notes": ["Te and S are ordered here on sites with like surroundings, over which a real sample may mix them at random. The conductivity is the ordered model's. Scattering by disorder is left out, so the disordered alloy's may be several times lower, above all where it mixes unlike masses.", "The conductivity is a mean over directions, for the perfect lattice as it is at 0 K, whether or not that survives to this temperature.", "The force constants were fitted to the forces in 178 randomly displaced supercells, with Born charges found by perturbation theory with r²SCAN.", "The strongest bonds set the cubic forces' share, which says little of a loosely held atom.", "The carriers' medians are weighted by the heat that each mode carries, and that of the free path needn't be the product of the other two. These medians follow whichever modes still carry the heat, so more scattering can raise them.", "Branches are counted from the lowest at each wavevector.", "The phonons' mesh has 1,430 wavevectors, and a listed mode's share of the heat is that of all its equivalent wavevectors together. The modes nearest Γ also stand for the longer waves that the mesh misses, so their shares, and those of the lowest frequencies, depend on the mesh.", "Tunnelling between branches is in the conductivity, and is left out of the shares of the heat and of the medians.", "The grains' walls are taken to scatter every phonon. The values by axis within one grain have the bulk crystal's tunnelling.", "Wavevectors q are in the reciprocal axes of the conventional cell.", "The values leave out spin–orbit coupling.", "The remaining notes are on the crystal's structure and ground state.", "r²SCAN puts Cu's and Ag's filled d levels too high, so such a compound's gap is typically 0.6 to 1.1 eV too narrow, and can close."], "structure": {"cell": {"a": 12.405, "b": 5.602, "c": 5.575, "beta": 115.35}, "sites": [["Cu", "4c", 0.2496, 0, 0.3062], ["Zn", "2a", 0, 0.4745, 0], ["Si", "2b", 0, 0.0402, 0.5], ["Te", "4c", 0.1335, 0.7689, 0.871], ["S", "4c", 0.1192, 0.245, 0.383]], "relaxed_in": "r²SCAN", "starting_structure": "a calculated one from the Open Quantum Materials Database"}, "values": {"conductivity_W_per_m_K": 5.9, "conductivity_by_axis_W_per_m_K": {"a": 6.0, "b": 5.8, "c": 6.0}, "principal_conductivities_W_per_m_K": [5.8, 5.8, 6.1], "isotopically_pure_conductivity_W_per_m_K": 6.0, "conductivity_in_100_nm_grains_W_per_m_K": 2.5, "conductivity_by_axis_within_one_100_nm_grain_W_per_m_K": {"a": 2.5, "b": 2.6, "c": 2.6}, "frequency_below_which_heat_is_carried_in_100_nm_grains_cm-1": {"50%": 45, "90%": 83}, "percent_of_heat_by_the_lowest_three_branches_in_100_nm_grains": 86, "lattice_thermal_diffusivity_mm2_per_s": 3.4, "isochoric_heat_capacity_MJ_per_m3_K": 1.74, "heat_carriers": {"median_free_path_nm": 120, "median_speed_km_per_s": 2.4, "median_lifetime_ps": 46, "percent_of_heat_capacity_that_carries_half_the_heat": 0.42}, "frequency_below_which_heat_is_carried_cm-1": {"50%": 36, "90%": 56}, "percent_of_heat_by_frequency_cm-1": {"0 to 20": 21, "20 to 30": 19, "30 to 40": 19, "40 to 50": 21, "50 to 60": 12, "60 to 70": 2, "70 to 80": 1, "over 80": 5}, "percent_of_heat_by_branch": {"1": 37, "2": 31, "3": 26, "4": 1, "5": 1, "6": 1, "7 to 24": 4}, "modes_that_carry_the_most_heat": [{"branch": 1, "at": "q = (0, 0, 1/13)", "equivalent_wavevectors": 2, "frequency_cm-1": 12, "speed_km_per_s": 2.8, "lifetime_ps": 430, "percent_of_heat": 3.1}, {"branch": 3, "at": "q = (0, 0, 1/13)", "equivalent_wavevectors": 2, "frequency_cm-1": 23, "speed_km_per_s": 4.5, "lifetime_ps": 150, "percent_of_heat": 2.9}, {"branch": 3, "at": "q = (0, 1/11, 0)", "equivalent_wavevectors": 2, "frequency_cm-1": 23, "speed_km_per_s": 4.2, "lifetime_ps": 140, "percent_of_heat": 2.8}, {"branch": 3, "at": "q = (0, 1/11, 1/13)", "equivalent_wavevectors": 4, "frequency_cm-1": 35, "speed_km_per_s": 4.6, "lifetime_ps": 63, "percent_of_heat": 2.3}, {"branch": 1, "at": "q = (1/5, 1/11, −1/13)", "equivalent_wavevectors": 4, "frequency_cm-1": 18, "speed_km_per_s": 2.1, "lifetime_ps": 270, "percent_of_heat": 2.2}, {"branch": 3, "at": "q = (1/5, 0, −1/13)", "equivalent_wavevectors": 2, "frequency_cm-1": 28, "speed_km_per_s": 4.6, "lifetime_ps": 92, "percent_of_heat": 2.0}, {"branch": 1, "at": "q = (1/5, 0, 0)", "equivalent_wavevectors": 2, "frequency_cm-1": 15, "speed_km_per_s": 2.5, "lifetime_ps": 300, "percent_of_heat": 2.0}, {"branch": 3, "at": "q = (1/5, 0, 0)", "equivalent_wavevectors": 2, "frequency_cm-1": 26, "speed_km_per_s": 4.2, "lifetime_ps": 98, "percent_of_heat": 1.9}], "heat_capacity_weighted_anharmonic_linewidth_percent_of_frequency": 2.4, "cubic_forces_at_classical_thermal_displacements_percent_of_harmonic": 21, "four_phonon_percent_of_heat_carrying_phonons_scattering": 12, "tunnelling_percent_of_conductivity": 1}, "ground_state": {"method": "r²SCAN", "program": "dft", "energy_above_hull_meV_per_atom": 54, "magnetic_order": "none"}, "notes_on_the_results": {"notes": ["The direction of the lowest principal value lies 28° from the normal to b and c.", "The conductivity would be 14% higher without four-phonon scattering, and unchanged in the relaxation-time approximation.", "Our own correction for the longest sound waves, which phono3py's mesh samples poorly, gives 15% of the conductivity.", "Tunnelling isn't calculated again for the mean values without four-phonon scattering, with one isotope of each element and in grains, but is held at 0.08 W/(m K).", "By the fitted force constants, the lowest optical mode at Γ is 68 cm⁻¹, with 42% of its kinetic energy on Te, 30% on Cu and 24% on Zn; and the lowest mode of the waves that double the cell, at q = (1/2, 1/2, 1/2), is 51 cm⁻¹, with 51% of its kinetic energy on Cu and 42% on Te.", "A separate calculation of its harmonic spectrum, by frozen waves, found no imaginary mode at its own wavevectors."]}, "run_times": {"this_property": ["Drawing of randomly displaced supercells: 1 s on 4 vCPUs (Intel Xeon).", "r²SCAN single point, 62 runs: from 9 s (40 atoms, 2×2×2 k-mesh) to 36 s (40 atoms, 3×3×3 k-mesh) on 16 vCPUs (AMD EPYC), summing to 15 min.", "r²SCAN single point, 120 runs: from 16 s (24 atoms, 9 k-points) to 48 s (32 atoms, 12 k-points) on 4 vCPUs (AMD EPYC), summing to 58 min.", "r²SCAN DFPT permittivity and Born charges with their ground state (8 atoms, 128 k-points, further k-points of its own for the field's response): 73 s on 16 vCPUs (AMD EPYC).", "phono3py and FourPhonon, phonon Boltzmann transport with three-phonon scattering and randomly sampled four-phonon processes, after a fit of force constants to given forces (8 atoms, 1,430 three-phonon q-points): 5.3 min on 16 vCPUs (Intel Xeon).", "Together these used 9.5 vCPU-hours."]}}